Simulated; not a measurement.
{"formula": "GeO2", "space_group": "P4_2/mnm", "property": "Bader charges", "method": {"name": "r²SCAN, with Bader's analysis of the density", "program": "our DFT code", "known_error": "In our tests on over 100 crystals, our DFT code's and VASP's mean charges of an element differed by 0.01 e in the median, and by about 0.3 e at most, in perchlorates, where our DFT code's match a calculation with all the electrons."}, "notes": ["A Bader charge is not an oxidation state: in a salt it's usually smaller, and in an alloy it also counts how the atoms share the space.", "Our own script averages the atoms' charges, and gives any maximum of the density on a bond between two like atoms of a non-metal or metalloid to those atoms.", "The remaining notes are on the crystal's structure and ground state.", "The gap in r²SCAN is typically 20 to 30% too narrow, by our tests."], "values": {"mean_charges_e": {"Ge": 2.6, "O": -1.3}, "mean_basin_volumes_Å3": {"Ge": 6.0, "O": 11.0}}, "structure": {"cell": {"a": 4.411, "c": 2.87}, "sites": [["Ge", "2a", 0, 0, 0], ["O", "4f", 0.306, 0.306, 0]], "relaxed_in": "r²SCAN", "starting_structure": "a measured one from the Crystallography Open Database"}, "ground_state": {"method": "r²SCAN", "program": "our DFT code", "energy_above_hull_meV_per_atom": 0, "magnetic_order": "none"}, "run_times": {"this_property": ["Our DFT code, r²SCAN single point with Bader charges (6 atoms, 648 k-points): 4 s on 4 vCPUs (AMD EPYC)."]}}